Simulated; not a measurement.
{"formula": "Ni2TiIn", "space_group": "Fm-3m", "property": "relaxed structure and ground state", "method": {"name": "r²SCAN+rVV10", "program": "dft", "in_general": "The crystal is relaxed with density functional theory in a plane-wave PAW code, using r²SCAN+rVV10, with spin. That is r²SCAN, a meta-GGA functional, with the nonlocal rVV10 term for dispersion forces. DFT starts from a learned potential's guess (PET-MAD or PET-OMat) where that lies near the starting structure, and from the starting structure too where the guess goes far. A few collinear magnetic orders are tried wherever a moment survives, and the relaxation keeps the starting symmetry unless such an order lowers it. All this is at 0 K, for perfectly ordered crystals, without zero-point energy, spin–orbit coupling or a Hubbard U."}, "structure": {"cell": {"a": 6.045}, "sites": [["Ni", "8c", 0.25, 0.25, 0.25], ["Ti", "4a", 0, 0, 0], ["In", "4b", 0.5, 0.5, 0.5]], "relaxed_in": "r²SCAN+rVV10", "starting_structure": "a calculated one from the Materials Project", "before_relaxation": {"space_group": "Fm-3m", "cell": {"a": 6.126}, "sites": [["Ni", "8c", 0.25, 0.25, 0.25], ["Ti", "4a", 0, 0, 0], ["In", "4b", 0.5, 0.5, 0.5]]}}, "values": {"volume_Å3_per_atom": 13.81, "density_g_per_cm3": 8.42, "formation_energy_eV_per_atom": -0.382, "cohesive_energy_eV_per_atom": 4.73, "band_gap_eV": 0.0, "magnetic_order": "none"}, "notes_on_the_results": {"notes": ["Relaxed Ni₂TiIn: space group Fm-3m, 4 atoms in the primitive cell, 13.81 Å³ per atom, 8.42 g/cm³", "Neighbours: Ni has 4 In at 2.62 Å, 4 Ti at 2.62 Å and 6 Ni at 3.02 Å. Ti has 8 Ni at 2.62 Å and 6 In at 3.02 Å. In has 8 Ni at 2.62 Å and 6 Ti at 3.02 Å.", "Formation energy: −0.382 eV per atom, from ferromagnetic fcc Ni (space group Fm-3m), ω-Ti (space group P6/mmm, lower in r²SCAN+rVV10 than its usual form) and fcc In (space group Fm-3m).", "Magnetism: no moments. No lower state came from starting with parallel or opposed spins.", "Band gap (r²SCAN+rVV10): none, so it is a metal. The density of states at the Fermi level, averaged over about 0.1 eV, is 0.86 per eV per atom."]}, "run_times": {"this_calculation": ["r²SCAN+rVV10 single point, 15 runs: from 4 s (4 atoms, 8×8×8 k-mesh, spin-polarised, light settings) to 10 s (8 atoms, 256 k-points, spin-polarised, light settings) on 4 vCPUs (AMD EPYC), summing to 1.8 min.", "r²SCAN+rVV10 relaxation (4 atoms, 9×9×9 k-mesh, 5 steps): 6 s on 4 vCPUs (AMD EPYC).", "r²SCAN+rVV10 relaxation (4 atoms, 16×16×16 k-mesh, 2 steps): 6 s on 16 vCPUs (AMD EPYC).", "r²SCAN+rVV10 single point with band energies (4 atoms, 9×9×9 k-mesh, bands at 132 k-points): 4 s on 4 vCPUs (AMD EPYC).", "Together these used 9.3 vCPU-minutes."]}}